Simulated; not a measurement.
{"material": "amorphous SiO₂/largely crystalline HfO₂ with an oxide layer of 75% Sr and 25% Ga", "family": "dipole layers between amorphous silica and largely crystalline hafnia", "design": {"dopant": "Sr", "codopant": "Ga", "share": 25}, "added_cations_1e14_per_cm2": {"Ga": 1.81, "Sr": 5.44}, "method": "Learned potentials made this structure. NEP89 quenched the two films, and PET-MAD relaxed them, and then, with every mass set to 25 u, melted the middle of the stack at 5000 K, held it at 3200 K for 4.5 ps, cooled it to 1400 K in 9 ps and then to 100 K, and relaxed it. r²SCAN at 500 eV (PAW, Γ point, dipole correction) then relaxed it for up to 12 steps, towards 0.12 eV/Å. Atoms tagged 0 stayed where the potentials put them, and those tagged 2 moved as one body. The undoped stacks' and crystalline oxides' values were calculated beforehand in the DFT code, with the same PAW files. A threshold shift is the vacuum step of a blank, which is the same stack with a layer of HfO₂, less this stack's.", "check_against_measurements": "This method missed its check: for six elements, differences between mean shifts were 0.32 V off, where 0.25 was allowed and predicting no change gives 0.44. That supports a large change's direction, and not its size. The other quantities are unchecked. No measured shift was compared for Ga. Measured with Sr alone, in other stacks: the most negative of five caps of unknown dose (Kirsch et al., Applied Physics Letters, 2008), whose shifts were 0.25 to 0.6 V in size (Sivasubramani et al., VLSI Symposium 2007).", "limits": "There is no silicon channel, gate metal or fixed charge, and the layer was put at the interface by hand. The potentials have no explicit long-range electrostatics. PET-MAD's energies favour large dipoles more than r²SCAN's do, so it probably exaggerates differences between layers. The slab's free faces can set its gap. The melt's height is fixed by an assumed volume for each oxide, which the added thickness mostly repeats.", "note": "This is one small glass. Its step scatters from glass to glass by 0.6 to 1.2 V, depending on the layer, so only the mean of many is a prediction. A state's shares are as the DFT code divides it among the atoms, and another division would give other shares.", "zero_of_the_shifts": "The blank only adds HfO₂ to HfO₂, which should shift nothing, yet its vacuum step lies 0.26 ± 0.05 V from that of the stack with no layer, for an unknown cause. So the zero of these shifts is unsure by about that much, and those from the blank were mostly more negative than the measured ones.", "threshold_shift_of_all_cells_V": {"mean": -0.777, "standard_error": 0.074, "cells": 128, "mean_from_the_stack_with_no_layer": -0.512}, "r2SCAN": {"vacuum_step_hafnia_less_silica_eV": -0.997, "slab_gap_eV": 3.283, "highest_filled_state_shares": {"O": 0.93, "Si": 0.02, "Hf": 0.0, "Sr": 0.04, "Ga": 0.0}, "lowest_empty_state_shares": {"O": 0.4, "Si": 0.0, "Hf": 0.59, "Sr": 0.0, "Ga": 0.0}, "threshold_shift_V": -0.825, "largest_force_left_eV_per_angstrom": 0.101, "dopants": {"Ga": {"effective_coordination_number": 4.29, "oxygen_bond_angstrom": 1.903, "share_of_its_oxygens_on_Si": 0.22, "share_of_its_oxygens_on_Hf": 0.78}, "Sr": {"effective_coordination_number": 4.96, "oxygen_bond_angstrom": 2.53, "share_of_its_oxygens_on_Si": 0.68, "share_of_its_oxygens_on_Hf": 0.39}}, "Si_O_Si_bridges": 43, "oxygens_on_one_Si": 11, "O_O_bonds": 0}, "structure_from_the_learned_potentials": {"cell_angstrom": [10.5, 10.5, 29.0], "elements": "O O Si O O O O O O Si Si Si Si O O Si O Si O O O Si Si O O Si O O Si O O O O Si O Si Si O O Si O O O O O O O O Si O O O Si O O O O Si Si Si Si O Si Si O O O O O Si O O Hf O O Hf O Hf Hf O O O Hf Hf O O Hf O Hf O Hf O O O Hf O Hf O O O O O Hf O O O O O O O O O O O O O O O O Hf O O Hf Hf O O O Hf O O Hf Hf O O O Hf O O Hf Hf O Hf Hf Hf O O Sr Sr O Ga O O O Sr O Sr Sr Sr O Ga O", "tags": "11001001010010001110111011101010100111100110100101100101011000010011101021212121212121112222221211111221222211121111211111121122221122221221212211111111111111111", "positions_angstrom": [[1.326, 2.211, 13.796], [4.285, 8.389, 9.893], [0.344, 5.976, 6.221], [9.718, 9.804, 5.41], [5.042, 2.229, 10.824], [4.152, 6.838, 7.908], [7.251, 0.693, 5.294], [9.346, 4.419, 10.636], [0.529, 8.757, 7.528], [7.124, 10.472, 11.315], [0.458, 9.596, 8.9], [3.5, 6.407, 6.481], [5.47, 5.424, 11.874], [6.832, 5.11, 6.771], [0.654, 3.058, 7.953], [5.507, 4.121, 6.64], [6.866, 10.355, 9.741], [9.308, 8.499, 11.146], [7.727, 5.75, 9.052], [6.113, 8.684, 7.914], [1.634, 2.794, 10.261], [5.711, 3.363, 9.826], [8.261, 5.603, 10.591], [4.323, 5.068, 6.024], [1.357, 0.276, 12.003], [1.52, 9.24, 11.546], [4.872, 4.65, 13.099], [5.189, 3.599, 8.148], [0.538, 2.098, 9.324], [5.562, 2.706, 5.768], [7.095, 5.457, 11.708], [8.28, 10.356, 7.497], [5.706, 0.011, 12.116], [6.818, 10.139, 8.18], [4.544, 0.043, 5.378], [1.458, 5.674, 16.272], [5.112, 1.551, 12.353], [4.948, 6.954, 11.867], [9.596, 9.222, 9.715], [5.759, 1.071, 5.931], [3.595, 9.379, 7.528], [2.608, 6.301, 10.694], [7.282, 3.208, 10.039], [9.48, 6.137, 7.151], [1.544, 4.343, 15.387], [8.721, 3.647, 7.501], [3.735, 7.748, 5.519], [1.63, 9.175, 9.924], [0.486, 8.895, 5.894], [9.618, 1.981, 10.048], [9.046, 6.952, 10.94], [1.92, 6.02, 6.699], [4.563, 8.34, 8.332], [7.816, 1.366, 11.691], [1.916, 9.595, 5.449], [5.025, 4.734, 10.393], [0.292, 7.362, 5.325], [3.621, 7.474, 11.104], [8.628, 2.79, 11.081], [8.717, 0.44, 6.026], [3.476, 9.358, 5.9], [0.119, 4.393, 5.742], [10.071, 3.192, 6.736], [2.098, 0.873, 13.313], [9.642, 1.796, 6.024], [0.574, 0.648, 8.524], [0.154, 8.524, 12.063], [2.859, 8.543, 12.1], [5.81, 2.059, 13.722], [8.234, 5.179, 7.638], [8.043, 9.237, 11.823], [5.866, 0.78, 7.527], [6.692, 5.918, 22.179], [5.045, 5.918, 18.108], [4.944, 7.032, 21.888], [10.156, 6.91, 18.316], [6.691, 4.545, 23.652], [3.16, 6.776, 18.281], [1.445, 3.255, 23.28], [10.308, 1.71, 16.196], [3.194, 4.546, 23.65], [3.538, 8.403, 19.367], [8.444, 8.505, 23.275], [5.038, 4.333, 19.546], [1.446, 9.76, 21.693], [8.364, 2.916, 17.966], [8.351, 4.336, 19.547], [6.665, 3.138, 19.802], [3.192, 5.918, 22.177], [3.193, 9.795, 23.651], [10.194, 0.672, 22.175], [10.193, 4.548, 23.652], [3.194, 2.105, 23.706], [6.694, 7.354, 23.704], [1.488, 9.52, 19.544], [1.445, 4.509, 21.696], [10.131, 1.716, 18.236], [10.117, 3.132, 19.778], [6.709, 0.46, 20.001], [10.229, 0.375, 19.978], [6.425, 8.061, 16.627], [8.442, 4.51, 21.697], [8.444, 3.254, 23.279], [3.115, 1.975, 16.177], [10.194, 2.106, 23.704], [3.193, 7.354, 23.702], [4.944, 1.783, 21.889], [10.194, 7.357, 23.703], [1.406, 2.815, 18.048], [2.897, 6.438, 16.246], [10.225, 5.63, 19.976], [8.442, 9.759, 21.691], [8.872, 9.714, 15.005], [10.209, 8.314, 19.908], [3.255, 3.158, 19.722], [3.176, 0.385, 20.04], [8.443, 7.034, 21.888], [3.1, 5.665, 19.975], [6.67, 5.631, 20.092], [6.686, 1.715, 18.218], [1.446, 8.028, 18.104], [5.036, 2.99, 17.863], [3.197, 1.713, 18.246], [6.693, 0.669, 22.179], [1.468, 0.278, 18.009], [2.236, 10.295, 14.495], [10.193, 9.798, 23.645], [1.445, 8.505, 23.276], [4.943, 9.756, 21.694], [1.445, 1.786, 21.888], [8.577, 9.481, 19.61], [1.397, 4.144, 19.621], [4.944, 4.507, 21.694], [6.694, 2.104, 23.705], [6.694, 9.796, 23.65], [4.944, 8.502, 23.278], [6.741, 0.835, 16.275], [8.443, 1.785, 21.888], [3.193, 0.669, 22.18], [7.741, 9.55, 16.498], [1.443, 7.034, 21.887], [5.052, 9.677, 19.623], [10.193, 5.92, 22.18], [4.944, 3.254, 23.277], [8.292, 5.896, 18.141], [0.161, 6.621, 16.186], [8.369, 1.589, 14.253], [4.585, 0.176, 15.171], [6.715, 8.44, 19.325], [1.375, 2.475, 15.662], [4.84, 0.354, 18.03], [1.408, 5.422, 17.97], [8.441, 0.347, 18.1], [2.774, 4.603, 9.15], [3.587, 1.324, 12.857], [0.603, 9.184, 15.805], [4.482, 3.903, 15.195], [0.788, 4.104, 12.283], [9.033, 8.488, 17.719], [6.683, 6.93, 18.121], [9.177, 3.092, 12.603]]}, "structure_after_r2SCAN": {"cell_angstrom": [10.5, 10.5, 29.0], "elements": "O O Si O O O O O O Si Si Si Si O O Si O Si O O O Si Si O O Si O O Si O O O O Si O Si Si O O Si O O O O O O O O Si O O O Si O O O O Si Si Si Si O Si Si O O O O O Si O O Hf O O Hf O Hf Hf O O O Hf Hf O O Hf O Hf O Hf O O O Hf O Hf O O O O O Hf O O O O O O O O O O O O O O O O Hf O O Hf Hf O O O Hf O O Hf Hf O O O Hf O O Hf Hf O Hf Hf Hf O O Sr Sr O Ga O O O Sr O Sr Sr Sr O Ga O", "tags": "11001001010010001110111011101010100111100110100101100101011000010011101021212121212121112222221211111221222211121111211111121122221122221221212211111111111111111", "positions_angstrom": [[1.277, 2.341, 13.498], [4.274, 8.416, 9.887], [0.344, 5.976, 6.221], [9.718, 9.804, 5.41], [5.046, 2.31, 10.72], [4.152, 6.838, 7.908], [7.251, 0.693, 5.294], [9.392, 4.48, 10.457], [0.529, 8.757, 7.528], [7.14, 10.52, 11.303], [0.458, 9.596, 8.9], [3.5, 6.407, 6.481], [5.537, 5.515, 11.799], [6.832, 5.11, 6.771], [0.654, 3.058, 7.953], [5.507, 4.121, 6.64], [6.86, 10.376, 9.736], [9.318, 8.554, 11.166], [7.731, 5.839, 9.021], [6.113, 8.684, 7.914], [1.639, 2.834, 10.251], [5.744, 3.439, 9.77], [8.325, 5.678, 10.534], [4.323, 5.068, 6.024], [1.43, 0.348, 11.755], [1.543, 9.264, 11.495], [4.894, 4.715, 12.976], [5.189, 3.599, 8.148], [0.558, 2.107, 9.319], [5.562, 2.706, 5.768], [7.165, 5.541, 11.658], [8.28, 10.356, 7.497], [5.712, 0.119, 12.086], [6.818, 10.139, 8.18], [4.544, 0.043, 5.378], [1.389, 5.841, 15.91], [5.13, 1.678, 12.25], [5.011, 7.044, 11.84], [9.597, 9.271, 9.734], [5.759, 1.071, 5.931], [3.595, 9.379, 7.528], [2.655, 6.292, 10.732], [7.306, 3.259, 9.979], [9.48, 6.137, 7.151], [1.337, 4.51, 15.023], [8.721, 3.647, 7.501], [3.735, 7.748, 5.519], [1.621, 9.072, 9.884], [0.486, 8.895, 5.894], [9.627, 2.0, 10.012], [9.16, 6.984, 10.953], [1.92, 6.02, 6.699], [4.563, 8.34, 8.332], [7.858, 1.409, 11.641], [1.916, 9.595, 5.449], [5.111, 4.843, 10.312], [0.292, 7.362, 5.325], [3.646, 7.497, 11.103], [8.641, 2.858, 10.991], [8.717, 0.44, 6.026], [3.476, 9.358, 5.9], [0.119, 4.393, 5.742], [10.071, 3.192, 6.736], [2.09, 1.02, 13.07], [9.642, 1.796, 6.024], [0.574, 0.648, 8.524], [0.155, 8.656, 12.105], [2.854, 8.552, 12.092], [5.806, 2.219, 13.604], [8.234, 5.179, 7.638], [8.006, 9.24, 11.802], [5.866, 0.78, 7.527], [6.678, 6.124, 21.829], [5.008, 6.049, 17.741], [4.93, 7.238, 21.538], [10.146, 7.099, 17.968], [6.677, 4.752, 23.301], [3.134, 6.939, 17.91], [1.431, 3.461, 22.929], [10.301, 1.842, 15.903], [3.18, 4.752, 23.3], [3.551, 8.577, 18.972], [8.43, 8.711, 22.925], [5.01, 4.512, 19.212], [1.432, 9.966, 21.342], [8.347, 3.1, 17.63], [8.35, 4.526, 19.198], [6.66, 3.365, 19.478], [3.178, 6.124, 21.826], [3.179, 10.002, 23.301], [10.18, 0.878, 21.825], [10.179, 4.754, 23.302], [3.18, 2.311, 23.356], [6.68, 7.561, 23.354], [1.503, 9.692, 19.191], [1.431, 4.716, 21.345], [10.104, 1.896, 17.931], [10.085, 3.325, 19.462], [6.666, 0.673, 19.662], [10.226, 0.559, 19.639], [6.378, 8.186, 16.382], [8.428, 4.716, 21.346], [8.43, 3.46, 22.929], [3.082, 2.232, 15.884], [10.18, 2.313, 23.353], [3.179, 7.56, 23.352], [4.93, 1.989, 21.538], [10.18, 7.564, 23.353], [1.374, 2.995, 17.751], [2.882, 6.494, 15.882], [10.221, 5.827, 19.632], [8.428, 9.966, 21.341], [8.76, 9.896, 14.71], [10.217, 8.492, 19.569], [3.231, 3.355, 19.406], [3.167, 0.568, 19.707], [8.429, 7.24, 21.537], [3.062, 5.869, 19.617], [6.646, 5.875, 19.715], [6.676, 1.894, 17.912], [1.448, 8.206, 17.749], [5.013, 3.157, 17.567], [3.168, 1.904, 17.943], [6.679, 0.875, 21.828], [1.473, 0.456, 17.682], [2.192, 10.464, 14.273], [10.179, 10.004, 23.295], [1.431, 8.711, 22.925], [4.929, 9.962, 21.344], [1.431, 1.992, 21.538], [8.592, 9.656, 19.28], [1.366, 4.344, 19.285], [4.93, 4.714, 21.343], [6.68, 2.311, 23.354], [6.68, 10.002, 23.3], [4.93, 8.708, 22.927], [6.709, 1.001, 16.028], [8.429, 1.992, 21.537], [3.179, 0.875, 21.829], [7.671, 9.696, 16.217], [1.429, 7.241, 21.536], [5.036, 9.863, 19.277], [10.178, 6.126, 21.829], [4.93, 3.46, 22.927], [8.298, 6.084, 17.8], [0.134, 6.843, 15.841], [8.309, 1.829, 14.138], [4.542, 0.362, 14.951], [6.722, 8.646, 19.018], [1.339, 2.64, 15.342], [4.786, 0.528, 17.686], [1.358, 5.595, 17.607], [8.425, 0.527, 17.786], [2.8, 4.605, 9.145], [3.595, 1.462, 12.703], [0.491, 9.383, 15.467], [4.547, 4.179, 15.131], [0.743, 4.334, 12.185], [9.038, 8.688, 17.385], [6.652, 7.074, 17.876], [9.12, 3.282, 12.494]]}, "run_times": ["melt and quench of 2 cells with the learned potential PET-MAD, 64 runs (161 atoms): 2,079 to 7,228 s each on 4 vCPUs (AMD EPYC, Intel Xeon).", "r²SCAN relaxation, 128 runs (161 atoms): 100 to 903 s each on 16 vCPUs (AMD EPYC, Intel Xeon).", "HSE06 single point, 4 runs (161 atoms): 386 to 603 s each on 16 vCPUs (AMD EPYC)."]}